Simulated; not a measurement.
{"formula": "Mg2CdO3", "space_group": "P-3m1", "property": "point defect", "of": {"defect": "Mg on Cd's site"}, "method": {"name": "r²SCAN supercell at one k-point, searched from several starting structures in PBEsol, corrected for its size, and set against HSE06's band edges", "program": "VASP 6.6.1, with our DFT code for the band edges and the permittivity, and pydefect 0.10.1 for the correction"}, "notes": ["Charges from +2 to −2 were calculated, in a supercell of 72 atoms whose images lie 9.9 Å apart. There, at one mean-value k-point, away from Γ, VASP relaxed 15 defect structures with PBEsol, and then, with r²SCAN, the best at each charge that the defect held. A relaxation stops, often at its first step in the second functional, once it is predicted to gain under 4 meV more in the first or 8 meV in the second, and that gain is counted. One that runs out of steps may have up to 50 meV left. The size correction (after Kumagai and Oba) uses a static permittivity of 12.3 to 13.3 by axis.", "An electron that might trap itself beside it wasn't sought. Only the nearest neighbours are listed, so longer bonds may be left out. HSE06 often makes so wide a gap too narrow, by a few tenths of an eV or, in the widest, by over 2 eV, so levels may lie further from one edge or both than is given, and one just inside the true gap may be missed. The edges' error also passes into the formation energies of charged states, and of those with a shallow or localised carrier.", "The remaining notes are on the crystal's structure and ground state.", "The gap in r²SCAN is typically 20 to 30% too narrow, by our tests."], "caution": "Some of these results are doubtful; see the notes after them.", "structure": {"cell": {"a": 3.08, "c": 7.702}, "sites": [["Mg", "2d", "1/3", "2/3", 0.344], ["Cd", "1a", 0, 0, 0], ["O", "1b", 0, 0, 0.5], ["O", "2d", "1/3", "2/3", 0.8055]], "relaxed_in": "r²SCAN", "starting_structure": "a calculated one from the Open Quantum Materials Database"}, "values": {"host_band_gap_eV": 3.65, "stable_charges": [0], "transition_levels": [], "formation_energy_with_fermi_level_at_valence_band_top_eV": {"0": 0.09}, "formation_energy_with_fermi_level_in_mid_gap_eV": 0.09, "growth_for_these_energies": {"favours_the_defect": "most", "chemical_potentials_from_elements_at_0_K_eV": {"Mg": -3.43, "Cd": 0.0}, "in_equilibrium_with": ["the phases into which the crystal would decompose, in its place", "solid CdO from the Materials Project", "solid MgO from the Materials Project"]}}, "ground_state": {"method": "r²SCAN", "program": "our DFT code", "energy_above_hull_meV_per_atom": 53, "magnetic_order": "none"}, "notes_on_the_results": {"notes": ["Aligned by the mean electrostatic potential, HSE06's valence-band top lies 0.80 eV below r²SCAN's, and its conduction-band bottom 0.13 eV above r²SCAN's, whose gap is 2.72 eV with the supercell's settings. Unless it is said below, a deep level stays put while those edges move, so its depth changes by that edge's shift.", "At a charge of 0, it has 6 O at 2.20 Å, where Cd had 6 O at 2.32 Å. At a charge of +1 the defect has the localised hole. 28% of its orbital is on one O, with 15% on one Cd and 20% in all on two more O, up to 4.5 Å away. The first O's 4 bonds to Mg, of 2.11 to 2.23 Å, lengthen by between 0.02 and 0.17 Å, and its 2 bonds to Cd, of 2.30 Å, change by between −0.09 and +0.04 Å.", "At a charge of +2 it or the atoms near it can rearrange, but the best such structure that was found misses being stable by 0.34 eV where it comes nearest: it has 5 O at 1.99 to 2.08 Å, where Cd had 6 O at 2.32 Å (of which 1 O is now 2.54 Å away), and lies 0.4 Å off the site, and 2 O atoms have moved 0.8 Å towards the defect's site, and two O have formed a bond of 1.58 Å.", "These energies put the crystal 53 meV per atom above its competing phases of other formulas, so it is taken as level with them, which narrows the chemical potentials' range or fixes them.", "The following capture's numbers are only for information, and aren't settled, since the energy of one of its two charges isn't. At a charge of +1 the defect can capture an electron from the conduction-band bottom, which frees 3.30 eV. The atoms then move, by 1.1 amu^½ Å in mass-weighted distance, and give 0.62 eV to phonons, so the emission peaks at 2.68 eV. Of that relaxation, 0.35 eV is the correction for the cell's size, mostly for the ions' polarisation beyond it. The motion and its forces are only those within the cell. By the forces that set off that motion, the phonons' mean energy is 60 meV, and so the Huang–Rhys factor is 10. That makes the band 0.45 eV wide at half its height in the cold, and 0.50 eV at 300 K. The two states' parabolas cross 2.9 eV up, which is the classical barrier to capture without light. Any error in HSE06's gap passes into these energies.", "A hole traps itself beside it by 0.34 eV, and in the perfect crystal by 0.39 eV, so the defect hardly binds it, and the energy and levels at a charge of +1 aren't counted.", "These numbers aren't settled, and are only for information. With the Fermi level at the valence-band top, the formation energy came out at 0.09 eV at a charge of +2 and −0.26 eV at +1. A localised carrier's energy is from an orbital of the distorted cell without it, and moves with its band edge from r²SCAN to HSE06. Counted from the valence-band top, the runs put the level (+1/0) at 0.34 eV.", "O₂ is taken as no richer than at 1000 K and 1 bar, and all else is at 0 K. No growth is in equilibrium with so unstable a crystal. Its own atoms' chemical potentials are on average 0.05 eV higher than those that are used, and one element's may be many times that, which would shift the formation energies, but not the levels."], "on_the_method": {"known_error": "This sort of defect wasn't checked systematically, but donors' levels deeper than 0.1 eV were 0.4 eV from measured ones on average, and anion vacancies' 0.6 eV; formation energies were 0.5 eV off for Schottky and Frenkel pairs, nearly all in halides, and a like calculation of neutral oxygen vacancies was 0.8 eV off."}}, "run_times": {"this_property": ["Our DFT code, r²SCAN single point (6 atoms, 144 k-points): 4 s on 4 vCPUs (Intel Xeon 6975P-C).", "Our DFT code, HSE06 single point with band energies (6 atoms, 144 k-points, bands at 3 k-points): 22 s on 16 vCPUs (Intel Xeon).", "Our DFT code, r²SCAN single point with band energies (6 atoms, 400 k-points, bands at 4 k-points): 8 s on 4 vCPUs (Intel Xeon).", "Our DFT code, r²SCAN DFPT Γ-point phonons, permittivity and Born charges with their ground state (6 atoms, 243 k-points, further k-points of its own for the field's response): 14 s on 16 vCPUs (AMD EPYC).", "pydefect, finite-size charge corrections, 17 runs: 2 to 3 s each on 4 vCPUs (AMD EPYC), summing to 38 s.", "Its runs, timed or not, include those on the perfect crystal, and any on an element, but not those behind its hull of competing phases."]}}